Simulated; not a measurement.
{"formula": "Ba3ZnON2", "space_group": "P4/mmm", "property": "lattice thermal conductivity", "of": {"temperature_K": 600}, "method": {"name": "the phonons' Boltzmann equation with three-phonon, four-phonon and isotope scattering, and wave-like tunnelling between branches, on forces from r²SCAN", "program": "The DFT code, phono3py 4.13 and FourPhonon 1.3, with our own scripts for the force constants", "known_error": "In our tests near 300 K, some in PBEsol, crystals that were too anharmonic for this method or had imaginary modes came out at 0.3 to 4 times the measured value."}, "notes": ["The crystal is taken as perfectly ordered, and any mixing of its elements on one kind of site, as in a solid solution, would usually lower the conductivity, and greatly if their masses differ widely.", "An element's sites are numbered in the order in which the structure lists them.", "Wavevectors q are in the reciprocal axes of the conventional cell."], "caution": "Some of these results are doubtful; see the notes after them.", "values": {"conductivity_W_per_m_K": null}, "structure": {"cell": {"a": 4.107, "c": 9.167}, "sites": [["Ba", "1a", 0, 0, 0], ["Ba", "2h", 0.5, 0.5, 0.2818], ["Zn", "1b", 0, 0, 0.5], ["O", "1c", 0.5, 0.5, 0], ["N", "2g", 0, 0, 0.3011]], "relaxed_in": "r²SCAN", "starting_structure": "a calculated one from the Materials Project"}, "ground_state": {"method": "r²SCAN", "program": "dft", "energy_above_hull_meV_per_atom": 9, "magnetic_order": "none"}, "notes_on_the_results": {"notes": ["The conductivity isn't settled, since in displacements as large as thermal motion's at 600 K the cubic forces are 30.5% of the harmonic ones, and we trust force constants of the lattice at rest only up to 30%. The fitted force constants give no imaginary phonon.", "Its phonons' widths are on average 29.3% of their frequencies, counting none as over 100%, where we trust this perturbation theory only up to 8%. Without four-phonon scattering, whose calculated rates are unsure once they are so high, the mean width would be 11.8%. The solution itself came to 0.79 W/(m K), as a mean over directions. That and the figures below may be far off, and count as no values. In our tests, crystals that were too anharmonic mostly came out at 0.4 to 0.9 times their measured conductivities, but CuI at 4 times. The force constants were fitted to the forces in 98 randomly displaced supercells, with Born charges found by perturbation theory with r²SCAN.", "By direction, the solution came to 0.71 W/(m K) in the plane of a and b, and 0.95 along c.", "The heat capacity is 1.82 MJ/(m³ K). In displacements as large as classical thermal motion's, the cubic forces are 31% of the harmonic ones. The strongest bonds set that figure, which says little of a loosely held atom. Over all the modes, most of which carry little heat, the phonons' widths are on average 29.3% of their frequencies, and would be 11.8% without four-phonon scattering. Four-phonon collisions make 41% of the scattering of those that carry the heat.", "Half of the heat is carried by phonons below 105 cm⁻¹, and nine tenths below 372, in a spectrum that reaches 726 and whose widest gap runs from 396 to 602. Half is carried by free paths of over 0.67 nm, in modes that hold 8.1% of the heat capacity. Half is carried by phonons that are faster than 2.4 km/s, and half by those that live longer than 0.30 ps. These medians follow whichever modes still carry the heat, so more scattering can raise them.", "By frequency, in steps of 100 cm⁻¹ from zero, the shares of the heat are 49, 15, 17, 10, 0, 0 and 9%. By branch, counted from the lowest at each wavevector, the first 6 carry 13, 10, 14, 2, 1 and 2%, and the other 15 together 58%.", "These are the 8 modes with the largest shares of the heat on this mesh of 1,575 wavevectors, each with its number of equivalent wavevectors, its frequency, speed and lifetime, and their joint share: branch 3 at q = (1/15, 0, 1/7), ×8, 32 cm⁻¹, 4.2 km/s, 3.5 ps, 3.1%; branch 1 at q = (1/15, 0, 0), ×4, 10 cm⁻¹, 1.9 km/s, 27 ps, 2.9%; branch 3 at q = (1/15, 0, 0), ×4, 22 cm⁻¹, 4.1 km/s, 5.1 ps, 2.6%; branch 1 at q = (1/15, 1/15, 0), ×4, 14 cm⁻¹, 1.8 km/s, 17 ps, 1.4%; branch 3 at q = (0, 0, 1/7), ×2, 27 cm⁻¹, 5.0 km/s, 3.6 ps, 1.3%; branch 1 at q = (2/15, 1/15, 0), ×8, 22 cm⁻¹, 1.8 km/s, 10 ps, 1.3%; branch 3 at q = (1/15, 1/15, 1/7), ×8, 37 cm⁻¹, 3.7 km/s, 1.9 ps, 1.2%; branch 2 at q = (1/15, 0, 1/7), ×8, 19 cm⁻¹, 2.4 km/s, 3.6 ps, 1.1%. The modes nearest Γ also stand for the longer waves that the mesh misses, so their shares, and those of the lowest frequencies, depend on the mesh. The four-phonon rates are sampled at random, so the lifetime and share of a mode that is scattered mostly that way can be far off.", "It would be 59% higher without four-phonon scattering, the same with one isotope of each element, and the same by relaxation times, which treat every collision as resisting the flow. Tunnelling between modes gives 47% of it, or 0.37 W/(m K), which is left out of the shares of the heat above. Our own correction for the longest sound waves, which phono3py's mesh samples poorly, gives 4% of the conductivity. In grains of 100 nm, whose walls scatter every phonon, it is 0.77 W/(m K), or 97% as much. Of the heat in those grains, tunnelling aside, half is carried below 112 cm⁻¹ and nine tenths below 378, and the lowest three branches carry 34%. With the bulk crystal's tunnelling, the conductivity within such a grain is 0.69 W/(m K) along a, 0.69 along b and 0.94 along c. Tunnelling isn't calculated again for the mean values without four-phonon scattering, with one isotope of each element and in grains, but is held at 0.37 W/(m K).", "By the fitted force constants, the lowest optical mode at Γ is 52 cm⁻¹, moving the atoms mostly perpendicular to c, with 61% of its kinetic energy on Ba (56% on Ba1) and 30% on O; and the lowest mode of the waves that double the cell, at Z, is 27 cm⁻¹, moving the atoms mostly perpendicular to c, with 97% of its kinetic energy on Ba (53% on Ba1 and 45% on Ba2). Under 40 cm⁻¹ the fit can be off by tens of cm⁻¹, and can hide a weak instability.", "At 600 K its phonons are strongly damped. Heat then also shifts their frequencies, which is left out, and can change the value by a third or more.", "A separate calculation of its harmonic spectrum, by frozen waves, found no imaginary mode at its own wavevectors.", "The remaining notes are on the crystal's structure and ground state.", "At its size, the gap in r²SCAN is typically 20 to 40% too narrow, by our tests, and can be under half the real one."]}, "run_times": {"this_property": ["Drawing of randomly displaced supercells: 1 s on 4 vCPUs (Intel Xeon).", "r²SCAN single point, 90 runs: from 10 s (21 atoms, 12 k-points) to 50 s (35 atoms, 2×2×2 k-mesh) on 4 vCPUs, summing to 36 min.", "r²SCAN single point, 12 runs: from 7 s (21 atoms, 36 k-points) to 22 s (35 atoms, 3×3×3 k-mesh) on 16 vCPUs (AMD EPYC), summing to 2.5 min.", "r²SCAN DFPT permittivity and Born charges with their ground state (7 atoms, 256 k-points, further k-points of its own for the field's response): 26 s on 16 vCPUs (AMD EPYC).", "phono3py and FourPhonon, phonon Boltzmann transport with three-phonon scattering and randomly sampled four-phonon processes, after a fit of force constants to given forces (7 atoms, 1,575 three-phonon q-points): 3.9 min on 16 vCPUs (AMD EPYC).", "Together these used 4.2 vCPU-hours."]}}